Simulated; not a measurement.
{"formula": "Sr2LaIr", "space_group": "Amm2", "property": "orbital make-up of the electronic states", "method": {"name": "r²SCAN+rVV10, with Löwdin's projections of the states", "program": "our DFT code", "known_error": "In our tests on 61 crystals, our DFT code and VASP agreed within 0.05 eV on a centre and 1 point on a share nine times in ten, but another choice of orbitals often changes a share by 10 to 60% of itself, and typically moves a centre by 0.1 eV, or by 0.3 for an early metal's d and 0.7 for a metal's p."}, "notes": ["Our DFT code projects the states on free atoms' orbitals, made orthogonal by Löwdin's method, and our own script averages over energy, so counts and shares are approximate.", "A shell's centre is the mean energy of the middle 80% of its filled states, over all its element's atoms, and its marks are the means around their 10% and 90% points. Its count includes its share of the bonds, so a formally empty shell has one too.", "Energies are from the Fermi level, and states are counted down to −12 eV, or −17 for La 5d. A shell may have gaps between its marks, so its centre is a mean and needn't be a level. Weight in a distant band can pull a mark far out, and the centre too.", "Densities of states are of both spins, and are converged to about 5%, except beside narrow peaks and in dips. Those at the Fermi level are averaged over about 0.1 eV, so beside a steep edge they take in its tail.", "The rest of the states lies in shells that aren't named, such as most elements' outer s, or in no orbital, as between the atoms. Most metals' empty p shells aren't projected on, so their neighbours' counts and shares take in part of that weight.", "The empty d shell of Sr is projected on for the shares, and not for the counts.", "The d shells of Sr and La are wide enough to take in part of the neighbours' states, so their weight in the filled states and at the Fermi level can be too high.", "The f shell of La is empty in the free atom, so its count is mixed in from other states, and its weight in the filled states and at the Fermi level depends much on the projection.", "These states are calculated without spin–orbit coupling, which would split Ir 5d."], "values": {"filled_shells": {"La 5d": {"electrons_per_atom": 2.4, "centre_eV": -2.09, "lower_mark_eV": -3.4, "upper_mark_eV": -0.4}, "La 4f": {"electrons_per_atom": 0.2, "centre_eV": -1.74, "lower_mark_eV": -2.6, "upper_mark_eV": -0.6}, "Ir 5d": {"electrons_per_atom": 8.3, "centre_eV": -2.13, "lower_mark_eV": -2.8, "upper_mark_eV": -1.4}}, "states_at_the_fermi_level_per_eV_per_atom": 0.51, "mean_states_per_eV_per_atom_in_ranges_from_the_fermi_level": {"−1.5 to 0 eV": 0.7, "−0.3 to 0 eV": 0.57, "0 to 0.3 eV": 0.6, "0 to 1.5 eV": 1.01}, "shares_at_the_fermi_level_percent": {"Sr 4d": 48, "La 5d": 19, "Ir 5d": 7, "La 4f": 2, "the rest": 23}, "states_at_the_fermi_level_per_eV_per_atom_of_its_element": {"Sr 4d": 0.49, "La 5d": 0.4, "La 4f": 0.037, "Ir 5d": 0.15}}, "structure": {"cell": {"a": 3.905, "b": 4.282, "c": 17.854}, "sites": [["Sr", "2a", 0, 0, 0], ["Sr", "2b", 0.5, 0, 0.3171], ["La", "2a", 0, 0, 0.6649], ["Ir", "2b", 0.5, 0, 0.1436]], "relaxed_in": "r²SCAN+rVV10", "starting_structure": "a calculated one from the Alexandria database"}, "ground_state": {"method": "r²SCAN+rVV10", "program": "our DFT code", "energy_above_hull_meV_per_atom": 85, "magnetic_order": "none"}, "notes_on_the_results": {"notes": ["Within 1.5 eV of the Fermi level the density of states, per eV and atom and averaged over about 0.1 eV, is highest (1.47) at +1.25 eV. Within 1.5 eV of the Fermi level it is lowest (0.50) at −0.05 eV."]}, "run_times": {"this_property": ["Our DFT code, r²SCAN+rVV10 single point with density of states, 2 runs (4 atoms, 9×9×9 k-mesh, 4,352-point k-mesh for the density of states): 34 to 43 s each on 16 vCPUs (AMD EPYC).", "Of these, the runs added for the analysis of the shells (methods run: r²SCAN+rVV10) used 11 vCPU-minutes.", "Of these, the runs added for the analysis of the Fermi level (methods run: r²SCAN+rVV10) used 9.1 vCPU-minutes.", "A calculation may also rest on runs that weren't added for it."]}}